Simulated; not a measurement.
{"formula": "LaLuO3", "space_group": "Pnma", "property": "core-level binding energy in X-ray photoemission", "of": {"line": "La 3d5/2"}, "method": {"name": "HSE06 without the valence electrons' spin–orbit coupling, with a core electron taken out of one atom in a supercell of 40 atoms, and the valence electrons relaxed (ΔSCF)", "program": "dft", "known_error": "In our tests without moments, this calculation in HSE06 put 15 measured lines of elements past Ti too low by 0.4 to 2.8 eV, so only differences between one element's crystals should be set against measurements."}, "notes": ["The hole leaves the supercell charged. The DFT code adds 0.56 eV for its periodic images, with the electrons' permittivity of 4.2 to 4.5 that it gives in r²SCAN.", "Counted from the valence band's top, an energy tells as much of that top as of the atom's charge, and a spectrum that is counted from the Fermi level would lie higher.", "A real line of La is often split, since a hole can change the filling of the f shell or couple to it, and this gives only one energy for it.", "The energies are the calculation's own, with no measured line to set their scale. In the supercell, the DFT code's search for a lower state of the electrons was off. Satellites, vibrations and surfaces are left out.", "The remaining notes are on the crystal's structure and ground state.", "The gap in r²SCAN is typically 20 to 30% too narrow, by our tests."], "structure": {"cell": {"a": 6.009, "b": 8.373, "c": 5.818}, "sites": [["La", "4c", 0.0491, 0.25, 0.4856], ["Lu", "4a", 0, 0, 0], ["O", "4c", 0.4498, 0.25, 0.62], ["O", "8d", 0.1963, 0.5637, 0.6947]], "relaxed_in": "r²SCAN", "starting_structure": "a calculated one from the Materials Project"}, "values": {"binding_energy_from_the_valence_band_top_eV": 827.14, "counted_from": "the valence band's top"}, "ground_state": {"method": "r²SCAN", "program": "dft", "energy_above_hull_meV_per_atom": 0, "magnetic_order": "none"}, "notes_on_the_results": {"notes": ["The same calculation in plain r²SCAN gives 829.59 eV. Part of that difference is the core's own, and alike in all of the element's crystals."]}, "run_times": {"this_property": ["HSE06 single point (20 atoms, 16 k-points): 23 s on 16 vCPUs (AMD EPYC).", "r²SCAN DFPT permittivity and Born charges with their ground state (20 atoms, 36 k-points, further k-points of its own for the field's response): 15 s on 16 vCPUs (AMD EPYC).", "pydefect, image-charge correction: 2 s on 4 vCPUs (AMD EPYC).", "HSE06 ΔSCF core-level binding energy from a ground state and a spin-polarised core-hole run (40 atoms, 8 k-points): 27 min on 16 vCPUs (AMD EPYC).", "r²SCAN single point (20 atoms, 16 k-points): 10 s on 4 vCPUs (AMD EPYC).", "r²SCAN ΔSCF core-level binding energy from a ground state and a spin-polarised core-hole run (40 atoms, 8 k-points): 62 s on 16 vCPUs (AMD EPYC).", "Together these used 7.7 vCPU-hours."]}}